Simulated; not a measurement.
{"molecule": "CoCp2", "what": "The cross section and rate for the ionisation of bis(cyclopentadienyl)cobalt by electrons, with its polarisability, in the gas", "formula": "C10H10Co", "ligands": {"Cp": "cyclopentadienyl"}, "about": "Each species is calculated as one molecule in vacuum, in its lowest form found. Molecules are chosen to fill series, and some have never been made.", "series": ["The ions of MCp2, in the gas", "The ions of CoX2, in the gas"], "method": {"structure": "The lowest form found of the neutral, a doublet, from starts that the learned potential OrbMol-v2 proposed. It was relaxed in ωB97X-D3(BJ), in PySCF.", "cross_section": "The binary-encounter-Bethe (BEB) model of Kim and Rudd (Phys. Rev. A 50, 3954), a formula with no fitted constant, on the binding and kinetic energies of Hartree–Fock orbitals from PySCF 2.15.1. Those are in def2-TZVP. The level with the largest share (69%) of the orbital that ωB97X-D3(BJ)'s ion lacks is moved to ωB97M-V's vertical ionisation energy, as is any that lies above that, and the others keep Hartree–Fock's energies, which are often too deep. The rates depend strongly on those levels, so they're rougher than the peak. It's the total over all the ions that a collision gives, but leaves out excitation followed by autoionisation. Orbitals of like energies are listed together. Atoms beyond Ne have that basis uncontracted, and SBKJC core potentials, after Huo and Kim (Chem. Phys. Lett. 319, 576). Ionisation from those cores is left out.", "on_G₀W₀'s_levels": "The same sum, on ωB97X-D3(BJ)'s orbitals in that basis, with their binding energies from PySCF's G₀W₀ (density-fitted, by analytic continuation), and with no level moved. Each estimates a band of the photoelectron spectrum, without spin–orbit coupling, though beyond about 20 eV a real band often breaks up into satellites. Levels that DFT puts deeper than 40 eV only keep DFT's energies, and are marked so. A level's make-up is Löwdin's, in the free atoms' orbitals. Each spin has levels of its own, which only roughly stand for the ion's multiplets.", "dipole_and_polarisability": "ωB97M-V without its VV10 term, in PySCF, with all electrons in x2c-TZVPPall and diffuse functions. The polarisability is the electronic part alone, from the dipole in small static fields."}, "checks_against_measurements": ["On 1 measured peak cross section of a transition metal's compound, BEB on Hartree–Fock's levels is off by 0.30 Å² (2.0%), but that is too few to judge. BEB on G₀W₀'s levels is off by 9.7%.", "The rates, and the cross sections away from the peak, aren't checked.", "On 23 measured first photoelectron bands of transition metals' compounds (mostly closed shells), G₀W₀ is off by a mean of 0.25 eV (2.6%) and at most 0.7 eV, which passes the limit of 5% that was set beforehand. Their deeper levels aren't checked.", "On 16 measured polarisabilities (of hydrides, halides, three metallocenes and OsO4), ωB97M-V is off by a mean of 0.31 Å³ (3.6%), which passes the limit of 6% that was set beforehand, as do its trends. It had no case like this one, so this counts as unchecked."], "doubts": ["Some of these results are doubtful; see the notes after them."], "vertical_ionisation_energy_eV": {"ωB97M-V": 5.74, "PBE0-D3(BJ)": 5.68, "r²SCAN-D4": 5.44, "B2GP-PLYP-D3(BJ)": 4.68}, "Hartree–Fock_orbitals_[binding_eV,kinetic_eV,electrons]": [[7.4, 58.2, 1, "moved to the ionisation energy"], [8.6, 50.6, 2], [8.7, 39.3, 1], [9.2, 28.0, 2], [9.7, 28.7, 2], [13.3, 157.8, 1], [13.8, 28.5, 2], [13.8, 82.6, 1], [13.8, 97.8, 1], [14.1, 50.0, 1], [14.2, 36.3, 4], [14.3, 169.2, 1], [14.5, 56.7, 2], [14.5, 74.7, 1], [14.6, 66.9, 1], [14.7, 125.0, 1], [14.8, 34.1, 2], [15.2, 33.8, 2], [15.3, 39.9, 1], [15.3, 119.1, 1], [15.7, 48.2, 1], [16.0, 110.4, 1], [16.0, 130.5, 1], [16.3, 168.9, 1], [18.0, 172.1, 1], [19.1, 26.4, 2], [19.7, 47.6, 1], [19.9, 36.5, 5], [20.2, 39.6, 4], [26.1, 41.5, 7], [26.5, 46.1, 1], [32.0, 38.4, 4], [77.2, 113.8, 1], [80.5, 114.8, 3], [82.0, 115.2, 1], [84.4, 115.7, 1], [122.6, 60.3, 1], [125.5, 60.6, 1], [305.5, 435.9, 20]], "BEB_cross_section_Å²": {"8 eV": 0.354, "10 eV": 1.12, "12 eV": 2.45, "15 eV": 4.42, "20 eV": 8.84, "30 eV": 15.9, "50 eV": 22.1, "70 eV": 23.7, "100 eV": 23.4, "200 eV": 19.2, "500 eV": 11.6, "1000 eV": 7.18}, "its_peak": {"eV": 78, "Å²": 23.8}, "BEB_rate_coefficient_for_Maxwellian_electrons_m³_per_s": {"kT = 2 eV": {"value": 1.5e-15, "with_the_methods'_highest_and_lowest_ionisation_energies": [1.5e-15, 2.5e-15]}, "kT = 3 eV": {"value": 7.7e-15, "with_the_methods'_highest_and_lowest_ionisation_energies": [7.7e-15, 1e-14]}, "kT = 5 eV": {"value": 3.8e-14, "with_the_methods'_highest_and_lowest_ionisation_energies": [3.8e-14, 4.3e-14]}, "kT = 10 eV": {"value": 1.7e-13, "with_the_methods'_highest_and_lowest_ionisation_energies": [1.7e-13, 1.8e-13]}}, "on_G₀W₀'s_levels": {"G₀W₀_levels_[binding_eV,kinetic_eV,electrons,make-up]": [[5.8, 106.6, 1, "74% C 2p, 26% Co 3d"], [7.1, 185.0, 2, "90% Co 3d"], [7.8, 192.2, 2, "91% Co 3d"], [8.1, 195.6, 1, "91% Co 3d"], [8.8, 200.2, 1, "91% Co 3d"], [8.9, 30.0, 3, "98% C 2p"], [8.9, 56.3, 1, "77% C 2p, 20% Co 3d"], [9.2, 30.2, 1, "98% C 2p"], [9.3, 69.9, 1, "69% C 2p, 28% Co 3d"], [9.5, 85.6, 1, "61% C 2p, 36% Co 3d"], [10.3, 131.7, 1, "53% Co 3d, 40% C 2p"], [12.5, 30.5, 2, "92% C 2p"], [13.0, 36.5, 4, "80% C 2p"], [13.0, 38.5, 4, "76% C 2p"], [13.6, 35.1, 3, "70% C 2p, 26% H 1s"], [13.7, 39.1, 3, "66% C 2p, 26% H 1s"], [13.8, 26.9, 2, "87% C 2p"], [13.8, 34.8, 1, "70% C 2p, 27% H 1s"], [13.8, 59.1, 1, "57% C 2p, 23% H 1s"], [17.3, 26.9, 2, "57% C 2p, 30% H 1s"], [17.5, 30.0, 2, "52% C 2p, 28% H 1s"], [17.8, 37.1, 8, "48% C 2p, 25% C 2s"], [22.4, 42.8, 8, "55% C 2s, 30% C 2p"], [26.9, 39.1, 4, "62% C 2s, 26% C 2p"], [66.9, 114.0, 2, "99% Co 3p", "DFT's"], [68.0, 114.3, 3, "99% Co 3p", "DFT's"], [69.6, 114.4, 1, "99% Co 3p", "DFT's"], [105.9, 60.1, 2, "97% Co 3s", "DFT's"], [279.7, 435.4, 20, "99% C 1s", "DFT's"]], "BEB_cross_section_Å²": {"8 eV": 0.278, "10 eV": 1.27, "12 eV": 2.8, "15 eV": 5.88, "20 eV": 11.7, "30 eV": 20.2, "50 eV": 27.3, "70 eV": 28.9, "100 eV": 28.4, "200 eV": 23.1, "500 eV": 14.0, "1000 eV": 8.65}, "its_peak": {"eV": 76, "Å²": 29.0}, "BEB_rate_coefficient_for_Maxwellian_electrons_m³_per_s": {"kT = 2 eV": 1.7e-15, "kT = 3 eV": 9.3e-15, "kT = 5 eV": 4.7e-14, "kT = 10 eV": 2.1e-13}, "agreement": "Its first level, at 5.78 eV, is 1% above ωB97M-V's vertical ionisation energy. Its peak is 22% above that on Hartree–Fock's levels, and its rate at kT = 3 eV is 20% above theirs."}, "in_ωB97M-V": {"dipole_moment_D": 0.0, "mean_polarisability_Å³": 18.7}, "atoms_in_ωB97X-D3(BJ)_Å": "Co 0.000 0.000 0.000; C 1.239 0.304 1.707; C 1.980 -0.344 0.704; C 1.967 0.498 -0.466; C 1.290 1.704 -0.147; C 0.761 1.549 1.163; H 1.013 -0.085 2.699; H 2.440 -1.330 0.772; H 2.447 0.265 -1.417; H 1.108 2.540 -0.821; H 0.141 2.273 1.692; C -1.239 -0.305 -1.707; C -0.760 -1.550 -1.162; C -1.290 -1.704 0.148; C -1.968 -0.497 0.465; C -1.980 0.345 -0.704; H -1.013 0.083 -2.700; H -0.142 -2.275 -1.691; H -1.110 -2.540 0.822; H -2.446 -0.263 1.417; H -2.438 1.331 -0.774", "notes_on_the_results": {"doubts": ["The double hybrid lies 0.76 eV outside the other functionals' range for the vertical ionisation energy. Either side may be wrong, as where one determinant describes a species badly.", "The quartet of CoCp2 lies too close to its doublet to be sure of its spin."]}, "run_times": ["ωB97X-D3(BJ) relaxations of a neutral species, with its vibrations, and its single points in four functionals and with spin–orbit coupling, and its ions at that structure, its Hartree–Fock orbitals and its dipole in small fields, in PySCF (21 atoms): 3,429 s on 16 vCPUs (Intel Xeon).", "ωB97X-D3(BJ) single points of a neutral and its cation, with the neutral's Hartree–Fock orbitals and G0W0 levels, in PySCF (21 atoms): 507 s on 16 vCPUs (Intel Xeon)."]}